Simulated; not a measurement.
{"formula": "Ba2Y2O5", "space_group": "P4/mmm", "property": "effective masses", "method": {"name": "r²SCAN without spin–orbit coupling or phonons, as the bare bands' conductivity masses, averaged over each edge's carriers at 300 K", "program": "The DFT code and BoltzTraP2 26.3.1", "known_error": "In our tests against HSE06 with spin–orbit coupling, r²SCAN's mean masses were 8% off for the electrons of 12 semiconductors and 13% off for the holes of nine, which were mostly too light."}, "notes": ["A carrier's mass is the harmonic mean over directions.", "The distance to the next band is the least at one k-point, among the states within 0.1 eV of the edge.", "Values are capped at 50 mₑ. A heavier mass is only rough, and the interpolation's noise can make it far too light.", "The remaining notes are on the crystal's structure and ground state.", "The gap in r²SCAN is typically 20 to 30% too narrow, by our tests."], "caution": "The crystal's structure or ground state is in some doubt; see the notes after the results.", "values": {"electron_mass_mₑ": 0.73, "electron_masses_by_direction_mₑ": {"in the ab plane": 0.87, "along c": 0.56}, "electron_density_of_states_mass_mₑ": 0.74, "effective_density_of_conduction_states_at_300_K_per_cm3": 1.6e+19, "conduction_bottom_at": "M", "distance_to_the_next_conduction_band_eV": 2.43, "hole_mass_mₑ": 1.6, "hole_masses_by_direction_mₑ": {"in the ab plane": 1.1, "along c": "over 50"}, "hole_density_of_states_mass_mₑ": 2.7, "effective_density_of_valence_states_at_300_K_per_cm3": 1.1e+20, "valence_top_at": "M", "distance_to_the_next_valence_band_eV": 0.05}, "structure": {"cell": {"a": 4.388, "c": 8.414}, "sites": [["Ba", "1a", 0, 0, 0], ["Ba", "1b", 0, 0, 0.5], ["Y", "2h", 0.5, 0.5, 0.2504], ["O", "1c", 0.5, 0.5, 0], ["O", "4i", 0, 0.5, 0.2917]], "relaxed_in": "r²SCAN", "starting_structure": "a calculated one from the Open Quantum Materials Database"}, "ground_state": {"method": "r²SCAN", "program": "dft", "energy_above_hull_meV_per_atom": 103, "magnetic_order": "none"}, "notes_on_the_results": {"notes": ["Holes, whose edge lies at M: 1.06 mₑ in the ab plane and 450 along c, with a harmonic mean of 1.59. Their density-of-states mass, with all bands and valleys, is 2.70 mₑ. At the edge's own wavevector, the next band lies 0.13 eV lower. Among the states within 0.1 eV of the edge, that vertical distance falls to about 0.05 eV.", "The remaining notes are on the crystal's structure and ground state.", "Another structure of this formula, one built by analogy in space group Pbam, lies 52 meV per atom below the crystal."]}, "run_times": {"this_property": ["r²SCAN single point with band energies, 4 runs (9 atoms, 64 k-points): from 6 s (bands at 1 k-point) to 16 s (bands at 141 k-points) on 4 vCPUs (AMD EPYC), summing to 42 s.", "r²SCAN single point with band energies, 2 runs (9 atoms, 64 k-points, bands at 320 k-points): 7 to 9 s each on 16 vCPUs (AMD EPYC).", "BoltzTraP2, band interpolation and Boltzmann transport (9 atoms, 5 bands, 306 irreducible k-points): 3 s on 4 vCPUs (AMD EPYC).", "Together these used 7.3 vCPU-minutes."]}}